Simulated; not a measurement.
{"formula": "LaTiO3", "space_group": "R-3c", "property": "Bader charges", "method": {"name": "r²SCAN+U (U = 1.4 eV on Ti), with Bader's analysis of the density", "program": "our DFT code", "known_error": "In our tests on over 100 crystals, our DFT code's and VASP's mean charges of an element differed by 0.01 e in the median, and by about 0.3 e at most, in perchlorates, where our DFT code's match a calculation with all the electrons."}, "notes": ["A Bader charge is not an oxidation state: in a salt it's usually smaller, and in an alloy it also counts how the atoms share the space.", "Our own script averages the atoms' charges, and gives any maximum of the density on a bond between two like atoms of a non-metal or metalloid to those atoms.", "The remaining notes are on the crystal's structure and ground state.", "r²SCAN+U can choose the wrong magnetic order, or give one to a crystal that really has none.", "A U can give moments to a compound with one d electron that really has none, as it does the metal SrVO₃, and VO₂, whose ions really pair.", "With a U, an order of the d orbitals can distort a crystal far more than it really does."], "caution": "The crystal's structure or ground state is in some doubt; see the notes after the results.", "values": {"mean_charges_e": {"La": 2.11, "Ti": 2.04, "O": -1.38}, "mean_basin_volumes_Å3": {"La": 17.8, "Ti": 7.7, "O": 12.3}}, "structure": {"cell": {"a": 5.744, "c": 13.131}, "sites": [["La", "6a", 0, 0, 0.25], ["Ti", "6b", 0, 0, 0], ["O", "18e", 0.4198, 0, 0.25]], "relaxed_in": "r²SCAN+U (U = 1.4 eV on Ti)", "starting_structure": "a calculated one from the Open Quantum Materials Database"}, "ground_state": {"method": "r²SCAN+U", "program": "our DFT code", "energy_above_hull_meV_per_atom": 11, "magnetic_order": "antiferromagnetic"}, "notes_on_the_results": {"notes": ["The remaining notes are on the crystal's structure and ground state.", "The crystal's relaxation began in space group Imma with 10 atoms in the primitive cell, and didn't keep that symmetry, though it ended within 0.03 Å of some that it had lacked.", "The crystal lies 11 meV per atom above another structure of this formula, a measured one (COD 1532652) in space group Pnma.", "Against the structure on which the magnetic orders were first compared, the lowest one's relaxation strains the crystal by up to 3.9% and shifts atoms by up to 0.34 Å."]}, "run_times": {"this_property": ["Our DFT code, r²SCAN+U single point with Bader charges (20 atoms, 160 k-points, spin-polarised): 49 s on 16 vCPUs (AMD EPYC)."]}}